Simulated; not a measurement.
{"formula": "SrPt3Cu2", "space_group": "P6/mmm", "property": "relaxed structure and formation energy", "method": {"name": "r²SCAN", "program": "our DFT code", "known_error": "On alloys and other crystals with few anions or none in our tests, it missed measured formation enthalpies by 0.05 eV per atom and volumes by 1.5% on average. Its competing phases and elements may have used one too. Put on one zero, their energies agreed within 0.13 meV per atom in nine of ten, but about one magnetic run in fifty ended in another state."}, "notes": ["A learned potential took the relaxation's first steps, and DFT finished it. No distortion of lower symmetry was looked for, except any that an order of spins or orbitals brings, so the crystal may be unstable against one.", "The values with spin–orbit coupling rest on a further run, with no atom moved. All the others leave it out. In our tests on six compounds, our DFT code and VASP differed by 0.01 eV per atom on average in the coupling's effect on the formation energy.", "The hull is built from a list of measured and predicted phases of these elements, in the same method. Most of those were relaxed by a learned potential and then loosely by DFT, which in a few left the potential's cell as it was.", "In our tests the cohesive energies of 22 transition metals missed by 0.4 eV per atom on average, and a compound carries its elements' errors in proportion.", "The states at the Fermi level are averaged over about 0.1 eV.", "The formation energy is relative to fcc Sr (ferromagnetic in r²SCAN, unlike the real metal; the moments lower that metal by about 8 meV per Sr atom), fcc Pt and fcc Cu.", "Our list of phases has no other structure of this formula, so none was compared."], "values": {"formation_energy_eV_per_atom": -0.587, "energy_above_hull_meV_per_atom": 0, "cohesive_energy_eV_per_atom": 5.02, "band_gap_eV": 0.0, "states_at_fermi_level_per_eV_per_atom": 0.45, "unenhanced_sommerfeld_coefficient_mJ_per_K2_per_mol_of_atoms": 1.07, "density_g_per_cm3": 12.72, "volume_Å3_per_atom": 17.4, "magnetic_order": "none", "formation_energy_with_spin_orbit_eV_per_atom": -0.565, "band_gap_with_spin_orbit_eV": 0.0, "states_at_fermi_level_with_spin_orbit_per_eV_per_atom": 0.5, "dimensions_of_bonding": 3, "is_polar": false, "nearest_neighbours_Å": {"Pt–Cu": 2.58, "Sr–Cu": 3.13}, "neighbours": {"Sr": "6 Cu at 3.13 Å and 12 Pt at 3.40 Å", "Pt": "4 Cu at 2.58 Å, 4 Pt at 2.71 Å and 4 Sr at 3.40 Å [icosahedron]", "Cu": "6 Pt at 2.58 Å, 3 Sr at 3.13 Å and 3 Cu at 3.13 Å"}, "lowest_mixture_of_other_formulas": [{"formula": "Sr3Pt7Cu2", "space_group": "R-3m", "share_of_atoms": 0.56, "formation_energy_eV_per_atom": -0.764, "structure_is_from": "Alexandria"}, {"formula": "PtCu3", "space_group": "Pm-3m", "share_of_atoms": 0.32, "formation_energy_eV_per_atom": -0.158, "structure_is_from": "the Materials Project"}, {"formula": "Sr2Pt7", "space_group": "R-3m", "share_of_atoms": 0.12, "formation_energy_eV_per_atom": -0.725, "structure_is_from": "Alexandria"}], "energy_above_that_mixture_meV_per_atom": -21}, "structure": {"cell": {"a": 5.424, "c": 4.098}, "sites": [["Sr", "1a", 0, 0, 0], ["Pt", "3g", 0.5, 0, 0.5], ["Cu", "2c", "1/3", "2/3", 0]], "relaxed_in": "r²SCAN", "before_relaxation": {"source": "a calculated one from the Open Quantum Materials Database", "space_group": "P6/mmm", "cell": {"a": 5.469, "c": 4.139}, "sites": [["Sr", "1a", 0, 0, 0], ["Pt", "3g", 0.5, 0, 0.5], ["Cu", "2c", "1/3", "2/3", 0]]}}, "notes_on_the_results": {"notes": ["The relaxed crystal is itself among the listed phases, one from OQMD.", "No lower state came from starting with parallel spins."]}, "run_times": {"relaxation_and_ground_state": ["The learned potential PET-MAD, first guess at the structure, which DFT may not use (6 atoms): 8 s on 4 vCPUs (Intel Xeon).", "Our DFT code, r²SCAN single point, 5 runs (6 atoms): from 6 s (150 k-points, spin-polarised) to 12 s (441 k-points, spin-polarised, light settings) on 4 vCPUs, summing to 43 s.", "Our DFT code, r²SCAN relaxation (6 atoms, 441 k-points, 5 steps): 12 s on 4 vCPUs (AMD EPYC).", "Our DFT code, r²SCAN single point with band energies (6 atoms, 640 k-points, bands at 171 k-points): 11 s on 4 vCPUs (AMD EPYC 9R45).", "Our DFT code, r²SCAN single point with density of states (6 atoms, 189 k-points, 1,512-point k-mesh for the density of states): 6 s on 4 vCPUs (AMD EPYC 9R45).", "Our DFT code, r²SCAN+SOC single point with density of states (6 atoms, 189 k-points, 1,512-point k-mesh for the density of states): 26 s on 4 vCPUs (Intel Xeon 6975P-C).", "Together these used 7.1 vCPU-minutes."]}}